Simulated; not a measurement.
{"formula": "Ni0.5Mg0.5O", "space_group": "Fm-3m", "property": "random alloy", "of": {"alloy": "Ni1-xMgxO", "x": 0.5}, "method": {"name": "r²SCAN+U (U = 2.4 eV on Ni) on a special quasirandom cell of 64 atoms, at 0 K and without the entropy of mixing; the gap is HSE06's without spin–orbit coupling, from that cell's highest filled level to its lowest empty one", "program": "The DFT code, and icet 4.0 for the arrangement", "known_error": "In our tests on 44 magnetic insulators of 3d metals, HSE06 missed the measured gap, mostly an edge of absorption, by 0.7 eV on average, and was usually too wide."}, "notes": ["The gap is that of one small arrangement, whose outermost levels may lie on a few atoms, so it can differ in a larger cell.", "The cell's spins were started in the antiferromagnetic order that was found for NiO. No other start was tried, so a lower state may exist, and a real alloy's spins may be disordered. The mixing energy is taken from each end member's own lowest state, which for MgO has no moments.", "r²SCAN+U can choose the wrong magnetic order for an end member, or give one to a crystal that really has none.", "The distances are means over each shared site's 6 nearest atoms.", "The formation energy is relative to Ni's fitted energy, hcp Mg and O₂'s fitted energy."], "values": {"band_gap_eV": 4.87, "mixing_energy_meV_per_atom": -7.2, "interaction_parameter_eV_per_shared_site": -0.058, "formation_energy_eV_per_atom": -2.147, "net_spin_moment_μB_per_atom": null, "mean_sizes_of_spin_moments_in_atomic_spheres_μB": {"Ni": 1.68}, "density_g_per_cm3": 5.19, "volume_Å3_per_atom": 9.21, "volume_above_vegards_law_percent": -0.1, "mean_nearest_neighbour_distances_Å": {"Ni–O": 2.1, "Mg–O": 2.09}}, "structure": {"cell": {"a": 4.192}, "sites": [[{"Ni": 0.5, "Mg": 0.5}, "4a", 0, 0, 0], ["O", "4b", 0.5, 0.5, 0.5]], "relaxed_in": "r²SCAN+U", "starting_structure": "one between the relaxed NiO and MgO, both begun in the structure of NiO, which is a measured one from the Crystallography Open Database"}, "ground_state": {"method": "r²SCAN+U", "program": "dft", "energy_above_hull_meV_per_atom": 6}, "notes_on_the_results": {"notes": ["Among measured and predicted phases the hull is of MgNi3O4 (Pm-3m) and Mg3NiO4 (Pm-3m), and lies 13 meV per atom below the end members in this structure, from which the mixing energy is taken.", "The cell's net moment of 0.12 μB per atom doesn't count as a value, since it depends on how this one arrangement shares the atoms between the two directions of spin.", "The structure is the supercell's average, in NiO's symmetry, and the atoms lie up to 0.03 Å from its sites. A learned potential took the relaxation's first steps, and DFT finished it.", "Another structure of this formula, one built by analogy with a form of MgCoO₂, in space group P2_1/m, lies 3 meV per atom above the crystal, which counts as a tie, and has nearly the same volume."]}, "run_times": {"this_property": ["r²SCAN+U single point, 10 runs: from 2 s (2 atoms, 8×8×8 k-mesh, spin-polarised) to 8 s (4 atoms, 1,323 k-points, spin-polarised) on 4 vCPUs, summing to 35 s.", "r²SCAN+U single point (64 atoms, 96 k-points, spin-polarised): 12 min on 16 vCPUs (AMD EPYC).", "r²SCAN+U relaxation, 2 runs (spin-polarised, 5 steps): 5 s (2 atoms, 8×8×8 k-mesh) and 8 s (4 atoms, 256 k-points) on 4 vCPUs (Intel Xeon).", "r²SCAN+U relaxation (64 atoms, 3×3×3 k-mesh, spin-polarised, 4 steps): 8.3 min on 16 vCPUs (AMD EPYC).", "r²SCAN+U single point with band energies, 2 runs (4 atoms, 1,323 k-points, spin-polarised): 9 s (bands at 156 k-points) and 9 s (bands at 35 k-points) on 4 vCPUs (Intel Xeon).", "r²SCAN+U single point with band energies, 2 runs (64 atoms, 96 k-points, spin-polarised): 17 min (bands at 36 k-points) and 33 min (bands at 98 k-points) on 16 vCPUs.", "The learned potential PET-MAD, first guess at the structure, which DFT may not use (2 atoms): 14 s on 4 vCPUs (AMD EPYC).", "r²SCAN single point, 3 runs (2 atoms): from 1 s (8×8×8 k-mesh, spin-polarised) to 2 s (2,000 k-points) on 4 vCPUs (Intel Xeon), summing to 5 s.", "r²SCAN relaxation, 3 runs (2 atoms): from 1 s (8×8×8 k-mesh, 4 steps) to 2 s (6×6×6 k-mesh, 6 steps) on 4 vCPUs (Intel Xeon), summing to 4 s.", "r²SCAN single point with band energies, 2 runs (2 atoms, 2,000 k-points): 1 s (bands at 108 k-points) and 2 s (bands at 2 k-points) on 4 vCPUs (Intel Xeon).", "The learned potential PET-OMat, relaxations of the shaken end members, with the choice of their supercell (64 atoms): 29 s on 4 vCPUs (AMD EPYC).", "icet and the learned potential PET-OMat, search for a special quasirandom structure, and its relaxation to start DFT from (64 atoms): 41 s on 4 vCPUs (AMD EPYC).", "HSE06 single point with band energies (64 atoms, 8 k-points, bands at 1 k-point, spin-polarised): 13 min on 32 vCPUs (AMD EPYC).", "Together these used 26 vCPU-hours.", "Its runs, timed or not, include those on its pure end members."]}}